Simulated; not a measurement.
{"formula": "NiB2O4", "space_group": "C2/c", "property": "altermagnetism and spin splitting", "method": {"name": "r²SCAN+U (U = 2.4 eV on Ni)", "program": "dft", "known_error": "Its classing of a given order agreed with a second analysis for all 137 antiferromagnets in our tests, so it is as sure as the calculated order and structure."}, "notes": ["The remaining notes are on the crystal's structure and ground state.", "The measured crystal that matches it was made under high pressure, and may be only metastable at normal pressure.", "In our tests on oxides of divalent Mn or Ni, the gap in r²SCAN with a U was mostly too narrow, by up to 1.8 eV.", "r²SCAN+U can choose the wrong magnetic order, or give one to a crystal that really has none."], "values": {"is_altermagnet": false, "largest_spin_moment_within_a_sphere_μB": 1.71}, "structure": {"cell": {"a": 9.259, "b": 5.526, "c": 4.424, "beta": 108.32}, "sites": [["Ni", "4e", 0, 0.1528, 0.25], ["B", "8f", 0.1851, 0.3923, 0.872], ["O", "8f", 0.1372, 0.4096, 0.5299], ["O", "8f", 0.1443, 0.1498, 0.9806]], "relaxed_in": "r²SCAN+U (U = 2.4 eV on Ni)", "starting_structure": "a measured one from the Crystallography Open Database"}, "ground_state": {"method": "r²SCAN+U", "program": "dft", "energy_above_hull_meV_per_atom": 0, "magnetic_order": "antiferromagnetic"}, "notes_on_the_results": {"notes": ["In the calculated order, spins are parallel out to 4.43 Å, and opposed in all of the Ni–Ni pairs at 4.59 Å and in all at 5.39 Å. The real crystal's pattern can be another.", "It isn't an altermagnet, since a translation takes one spin's atoms to the other's, which makes the two spins' bands the same at every k-point. None of the orders that were searched is one."]}}